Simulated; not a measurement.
{"formula": "CuHgSCl", "space_group": "Pbam", "property": "spin–orbit splittings at the band edges", "method": {"name": "r²SCAN with spin–orbit coupling", "program": "dft", "known_error": "In our tests on 11 semiconductors with no atom heavier than tellurium, r²SCAN's split-off energies were typically 5% under the measured ones (in Carrier and Wei, arXiv:cond-mat/0403409), while its gaps are usually too narrow, and its spin splittings have had only one test against measurement (Sakano et al., arXiv:1205.3005)."}, "notes": ["The bands, and so the gap, were made self-consistent with spin–orbit coupling, with no atom moved.", "The crystal has an inversion, which with time reversal keeps every level twofold, so no band's spins are split.", "Coordinates of k are in the reciprocal axes of the conventional cell.", "The remaining notes are on the crystal's structure and ground state.", "r²SCAN binds monovalent Cu in halides too weakly against divalent Cu and the metal, by 0.3 to 0.5 eV for each Cu atom in our tests against measurement. So it makes the real CuCl, CuBr and CuI unstable, and halides with less Cu too stable.", "r²SCAN+rVV10 puts Cu's and Ag's filled d levels too high, so such a compound's gap is typically 0.6 to 1.1 eV too narrow, and can close."], "caution": "The crystal's structure or ground state is in some doubt; see the notes after the results.", "values": {"r²SCAN_gap_without_the_coupling_eV": 0.77, "r²SCAN_gap_with_the_coupling_eV": 0.79, "valence_top_at": "near k = (0.42, 0, 0)", "conduction_bottom_at": "Γ", "valence_spin_splitting_meV": 0, "valence_spin_splitting_coefficient_α_eV_Å": 0, "conduction_spin_splitting_meV": 0, "conduction_spin_splitting_coefficient_α_eV_Å": 0}, "measured": ["Measured on CuHgSCl (orthorhombic): band gap 1.52 eV (298 K)."], "structure": {"cell": {"a": 9.847, "b": 17.855, "c": 3.989}, "sites": [["Cu", "4g", 0.0664, 0.0668, 0], ["Cu", "4g", 0.0959, 0.625, 0], ["Hg", "4h", 0.0249, 0.2327, 0.5], ["Hg", "4h", 0.2445, 0.3909, 0.5], ["S", "4h", 0.0065, 0.366, 0.5], ["S", "4h", 0.0114, 0.9001, 0.5], ["Cl", "4g", 0.2245, 0.5148, 0], ["Cl", "4g", 0.2526, 0.23, 0]], "relaxed_in": "r²SCAN+rVV10", "starting_structure": "a measured one from the Crystallography Open Database"}, "ground_state": {"method": "r²SCAN+rVV10", "program": "dft", "energy_above_hull_meV_per_atom": 6, "magnetic_order": "none"}, "notes_on_the_results": {"notes": ["Without the coupling, neither edge is a threefold level that lies clear of the other bands, so no split-off energy is given.", "The remaining notes are on the crystal's structure and ground state.", "The crystal's strongest bonds, judged by their lengths, formed layers before its relaxation, and now form a three-dimensional network."]}, "run_times": {"this_property": ["r²SCAN single point (32 atoms, 16 k-points): 13 s on 4 vCPUs (AMD EPYC).", "r²SCAN single point (32 atoms, 72 k-points): 22 s on 16 vCPUs (Intel Xeon).", "r²SCAN single point with band energies, 2 runs (32 atoms, 32 k-points): 14 s (bands at 8 k-points) and 66 s (bands at 47 k-points) on 16 vCPUs (Intel Xeon).", "r²SCAN+SOC single point with band energies (32 atoms, 20 k-points, with a search for the band edges over many further k-points): 65 s on 16 vCPUs (Intel Xeon).", "Together these used 45 vCPU-minutes."]}}